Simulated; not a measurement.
{"formula": "In8IrO8", "space_group": "Fm-3m", "property": "Mössbauer parameters", "of": {"nucleus": "193Ir"}, "method": {"name": "r²SCAN", "program": "dft", "known_error": "In our tests its isomer shifts missed 7 measured ones by 0.12 mm/s on average, of a range of 2.5, but none was in an alloy."}, "notes": ["The parameters are for atoms at rest. They are calculated with harder PAW data than usual. Velocities are for the γ ray of 73 keV.", "The hyperfine field rests on the calculated magnetic order, leaves out its orbital and dipolar parts, which can be as large, and isn't given as a value. It has hardly been tested at this nucleus, and may be several times off.", "The isomer shift is against Ir metal, from the density at the nucleus by a straight line that is fitted to the measured shifts of 7 sites. So few sites make the known error itself unsure, and five of them are complex ions, which we calculated in salts of our own choice.", "The values leave out spin–orbit coupling.", "The remaining notes are on the crystal's structure and ground state.", "Without a U, r²SCAN can turn an insulating oxide or halide with moments into a metal.", "r²SCAN can give a metal moments that are too large, or that the real one lacks, and can choose the wrong order."], "structure": {"cell": {"a": 10.26}, "sites": [["In", "8c", 0.25, 0.25, 0.25], ["In", "24e", 0.2557, 0, 0], ["Ir", "4a", 0, 0, 0], ["O", "32f", 0.3662, 0.3662, 0.3662]], "relaxed_in": "r²SCAN", "starting_structure": "a guess, made by putting other elements into another crystal's structure, and relaxing or resizing it with learned potentials"}, "values": {"sites": {"Ir": {"isomer_shift_mm_per_s": -0.58, "quadrupole_splitting_mm_per_s": 0, "contact_hyperfine_field_T": null}}}, "ground_state": {"method": "r²SCAN", "program": "dft", "energy_above_hull_meV_per_atom": 47, "magnetic_order": "ferromagnetic", "kind_of_order_is_decided_in_this_method": false}, "notes_on_the_results": {"notes": ["At Ir the calculation gives a contact hyperfine field of −10.3 T, counted as positive along the crystal's net spin moment.", "By Löwdin's projections, Ir's d orbitals hold 8.31 electrons. These counts move charge from anions to cations, so they compare only between sites with like neighbours, and to about 0.03 electron.", "The remaining notes are on the crystal's structure and ground state.", "The ground state's Fermi level lies less than 0.1 eV below a gap of about 1.0 eV, with 1 hole between them for every 17 atoms."]}, "run_times": {"this_property": ["r²SCAN single point with electric field gradients, 2 runs (17 atoms, spin-polarised, 800 eV cutoff): 44 s (7×7×7 k-mesh) and 57 s (9×9×9 k-mesh) on 16 vCPUs (AMD EPYC).", "r²SCAN single point (17 atoms, 7×7×7 k-mesh, spin-polarised): 14 s on 16 vCPUs (AMD EPYC).", "Together these used 31 vCPU-minutes."]}}